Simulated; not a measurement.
{"formula": "AgIn8Ga2", "space_group": "Immm", "property": "Bader charges", "method": {"name": "r²SCAN, with Bader's analysis of the density", "program": "our DFT code", "known_error": "In our tests on over 100 crystals, our DFT code's and VASP's mean charges of an element differed by 0.01 e in the median, and by about 0.3 e at most, in perchlorates, where our DFT code's match a calculation with all the electrons."}, "notes": ["A Bader charge is not an oxidation state: in a salt it's usually smaller, and in an alloy it also counts how the atoms share the space.", "Our own script averages the atoms' charges, and gives any maximum of the density on a bond between two like atoms of a non-metal or metalloid to those atoms.", "Electrons between the atoms, as in an electride, count as an atom's unless the density has a maximum there."], "structure": {"cell": {"a": 4.527, "b": 8.701, "c": 13.547}, "sites": [["Ag", "2a", 0, 0, 0], ["In", "4h", 0, 0.1871, 0.5], ["In", "4j", 0.5, 0, 0.1412], ["In", "8l", 0, 0.2698, 0.1597], ["Ga", "4i", 0, 0, 0.3108]], "relaxed_in": "r²SCAN", "starting_structure": "a calculated one from the Alexandria database"}, "values": {"mean_charges_e": {"Ag": -0.29, "In": 0.09, "Ga": -0.2}, "mean_basin_volumes_Å3": {"Ag": 22.2, "In": 25.2, "Ga": 21.7}}, "ground_state": {"method": "r²SCAN", "program": "our DFT code", "energy_above_hull_meV_per_atom": 86, "magnetic_order": "none"}, "run_times": {"this_property": ["Our DFT code, r²SCAN single point with Bader charges (11 atoms, 384 k-points): 10 s on 16 vCPUs (AMD EPYC)."]}}